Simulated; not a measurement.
{"formula": "GeSb4S7", "space_group": "P2_1/m", "property": "Seebeck coefficient against doping and temperature", "of": {"carriers": "holes"}, "method": {"name": "Boltzmann equation at a constant relaxation time, on r²SCAN's bands with spin–orbit coupling and without rVV10", "program": "The DFT code and BoltzTraP2 26.3.1", "known_error": "In our only tests with gaps over 1 eV in r²SCAN, on three oxides and TiCoSb, whose gaps reach 2.2 eV, it fell short of all 14 measured coefficients, typically by a third. Our checks add no k-points between the lines that a note describes, so a value can occasionally be off by several times what they show, above all where many bands cross near an edge, as in a supercell."}, "notes": ["Each mass is that of one parabolic band with as many holes and the same conductivity or Seebeck coefficient.", "The values without an axis are for grains of all orientations side by side. In so low a symmetry the axes are the conductivity's principal ones, which are found anew at each doping and temperature.", "While one sign of carrier conducts, the coefficient depends on how the relaxation time changes with energy, and not on its length. The second set of values has scattering in proportion to the density of states, which in doped crystals missed measurements by more, nearly always falling short, and sometimes had the wrong sign.", "The highest power factor is sought among the dopings of 10¹⁷ to 10²¹ per cm³ that give the coefficient the carriers' own sign, and leave the Fermi level within 0.5 eV of the gap.", "Doping only moves the Fermi level in the static crystal's bands, which is crude at 10²¹ per cm³. Phonon drag and polarons are left out, and whether the crystal can be so doped or so heated isn't calculated.", "The remaining notes are on the crystal's structure and ground state.", "The gap in r²SCAN+rVV10 is typically 20 to 30% too narrow, by our tests."], "caution": "Some of these results are doubtful; see the notes after them.", "values": {"net_doping_per_cm3": [1e+18, 1e+19, 1e+20, 1e+21], "seebeck_coefficient_microvolt_per_K": {"300 K": [553, 356, 170, 50], "600 K": [644, 446, 253, 94], "900 K": [679, 505, 310, 138]}, "seebeck_coefficient_with_scattering_by_density_of_states_microvolt_per_K": {"300 K": [512, 316, 136, 5], "600 K": [588, 390, 195, 34], "900 K": [565, 438, 243, 68]}, "seebeck_coefficient_by_axis_microvolt_per_K": {"best conducting": {"300 K": [569, 372, 185, 55], "600 K": [661, 463, 268, 106], "900 K": [684, 519, 323, 146]}, "second": {"300 K": [537, 340, 152, 37], "600 K": [616, 418, 224, 63], "900 K": [663, 474, 278, 110]}, "third": {"300 K": [533, 336, 160, 55], "600 K": [648, 451, 261, 104], "900 K": [705, 520, 326, 160]}}, "conductivity_over_relaxation_time_1e18_per_ohm_m_s": {"300 K": [0.02, 0.19, 1.8, 13], "600 K": [0.016, 0.16, 1.6, 12], "900 K": [0.014, 0.13, 1.3, 11]}, "conductivity_over_relaxation_time_by_axis_1e18_per_ohm_m_s": {"best conducting": {"300 K": [0.029, 0.29, 2.9, 25], "600 K": [0.028, 0.28, 2.7, 23], "900 K": [0.025, 0.25, 2.4, 21]}, "second": {"300 K": [0.025, 0.25, 2.2, 11], "600 K": [0.018, 0.17, 1.6, 9.4], "900 K": [0.013, 0.12, 1.2, 7.9]}, "third": {"300 K": [0.0045, 0.044, 0.38, 3.0], "600 K": [0.0035, 0.035, 0.34, 2.7], "900 K": [0.0031, 0.03, 0.3, 2.6]}}, "undoped_seebeck_coefficient_microvolt_per_K": {"600 K": -546, "900 K": -370}, "undoped_seebeck_coefficient_with_scattering_by_density_of_states_microvolt_per_K": {"600 K": -897, "900 K": -614}, "undoped_seebeck_coefficient_by_axis_microvolt_per_K": {"best conducting": {"600 K": -709, "900 K": -468}, "second": {"600 K": 81, "900 K": 23}, "third": {"600 K": -306, "900 K": null}}, "undoped_conductivity_over_relaxation_time_1e18_per_ohm_m_s": {"600 K": 4e-05, "900 K": 0.0036}, "undoped_conductivity_over_relaxation_time_by_axis_1e18_per_ohm_m_s": {"best conducting": {"600 K": 9.3e-05, "900 K": 0.0084}, "second": {"600 K": 2.2e-05, "900 K": 0.0018}, "third": {"600 K": 6.6e-06, "900 K": 0.00053}}, "undoped_carriers_of_each_sign_per_cm3": {"600 K": 630000000000000.0, "900 K": 6.9e+16}, "fermi_level_below_the_valence_band_top_eV": {"300 K": [-0.11, -0.05, 0.03, 0.18], "600 K": [-0.27, -0.15, -0.02, 0.16], "900 K": [-0.46, -0.28, -0.09, 0.13]}, "conductivity_mass_in_electron_masses": {"300 K": [1.4, 1.5, 1.5, 2.1], "600 K": [1.7, 1.7, 1.8, 2.4], "900 K": [2.1, 2.1, 2.2, 2.7]}, "seebeck_mass_in_electron_masses": {"300 K": [1.6, 1.6, 1.6, 1.7], "600 K": [1.6, 1.6, 1.6, 1.7], "900 K": [1.7, 1.7, 1.7, 1.8]}, "highest_power_factor_over_relaxation_time_1e10_W_per_m_K2_s": {"300 K": 5.4, "600 K": 13, "900 K": 20}, "doping_at_that_power_factor_per_cm3": {"300 K": 1e+20, "600 K": 4e+20, "900 K": 7e+20}, "seebeck_coefficient_at_that_power_factor_microvolt_per_K": {"300 K": 153, "600 K": 157, "900 K": 157}, "gap_of_these_bands_eV": 1.23}, "structure": {"cell": {"a": 11.343, "b": 3.814, "c": 13.97, "beta": 104.97}, "sites": [["Ge", "2e", 0.1377, 0.25, 0.2924], ["Sb", "2e", 0.4245, 0.25, 0.8759], ["Sb", "2e", 0.555, 0.25, 0.613], ["Sb", "2e", 0.8378, 0.25, 0.0272], ["Sb", "2e", 0.8479, 0.25, 0.4515], ["S", "2e", 0.0099, 0.25, 0.6088], ["S", "2e", 0.026, 0.25, 0.8923], ["S", "2e", 0.261, 0.25, 0.4617], ["S", "2e", 0.3926, 0.25, 0.0434], ["S", "2e", 0.5409, 0.25, 0.3172], ["S", "2e", 0.7386, 0.25, 0.7524], ["S", "2e", 0.7467, 0.25, 0.1744]], "relaxed_in": "r²SCAN+rVV10", "starting_structure": "a guess, made by putting other elements into another crystal's structure, and relaxing or resizing it with learned potentials"}, "ground_state": {"method": "r²SCAN+rVV10", "program": "dft", "energy_above_hull_meV_per_atom": 25, "magnetic_order": "none"}, "notes_on_the_results": {"notes": ["The undoped crystal's own electrons and holes change the coefficient by 10 μV/K or more up to 10¹⁸ per cm³ at 900 K, and the second set's often at heavier doping and lower temperature too. Those values hang on the gap, and on giving electrons and holes the same relaxation time. r²SCAN usually makes a gap too narrow. HSE06 gives these bands a gap of 1.58 eV.", "The bands have a gap of 1.23 eV, against a gap of 1.26 eV without spin–orbit coupling.", "The sums count the calculated bands' states within 1.2 eV of the band edges, with BoltzTraP2's limit on the Fermi function's argument (fd._FD_XMAX) set to 60. For the second set, our script finds the mean squared velocity at each energy in bins of 0.005 meV, on up to eight randomly shifted k-meshes.", "BoltzTraP2 interpolated the bands from 497 k-points that symmetry leaves distinct, and misses further points near the edges by about 2 meV. The crystal's lattice planes lie up to 13.5 Å apart, so each k-point near a band edge was put on a line of 16 across the zone, at right angles to those planes. As a check, the sums were repeated with lines of half as many, and with a Fourier series that is smoother from one line to the next, each time with other random shifts. That changes the given tables of Seebeck coefficients and conductivities by 5% or less, with a coefficient's size taken as at least 86 μV/K and at most 500. Any that it changes by over 5%, or doesn't give, is null, as is an axis's coefficient wherever its conductivity is. So is any mass or power factor that rests on one, or itself changes by over 10%, or whose best doping isn't settled.", "The undoped values hang on the gap, and the coefficient above all on the assumption that electrons and holes have the same relaxation time. At 600 and 900 K they hold only for a perfect crystal, since a real one's defects can outnumber so few carriers. At 300 K so few carriers cross the gap that they aren't given.", "The remaining notes are on the crystal's structure and ground state.", "Learned potentials relaxed some other structures of this formula and put them higher, and DFT didn't calculate them, so one may still be lower."]}, "run_times": {"this_property": ["r²SCAN single point (24 atoms, 18 k-points): 16 s on 4 vCPUs (AMD EPYC).", "r²SCAN single point (24 atoms, 72 k-points): 10 s on 16 vCPUs (AMD EPYC).", "r²SCAN single point with band energies, 2 runs (24 atoms, 18 k-points): 15 s (bands at 51 k-points) and 15 s (bands at 26 k-points) on 16 vCPUs (AMD EPYC).", "r²SCAN+SOC single point with band energies, 3 runs (24 atoms, 18 k-points): from 22 s (bands at 25 k-points) to 45 s (bands at 74 k-points) on 16 vCPUs (AMD EPYC), summing to 1.8 min.", "r²SCAN+SOC single point with band energies, 3 runs (24 atoms, 18 k-points): from 2.1 min (bands at 125 k-points) to 4.5 min (bands at 126 k-points) on 16 vCPUs (Intel Xeon), summing to 9.5 min.", "BoltzTraP2, band interpolation and Boltzmann transport, 3 runs (24 atoms, 19 bands): from 16 s (253 irreducible k-points) to 27 s (497 irreducible k-points) on 4 vCPUs (AMD EPYC), summing to 63 s.", "Together these used 3.3 vCPU-hours."]}}